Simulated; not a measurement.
{"formula": "CaMg2Bi2", "space_group": "P-3m1", "property": "relaxed structure and ground state", "method": {"name": "RPBE", "program": "dft", "in_general": "The crystal is relaxed with density functional theory in a plane-wave PAW code, using RPBE, a GGA functional, with spin. DFT starts from a learned potential's guess (PET-MAD or PET-OMat) where that lies near the starting structure, and from the starting structure too where the guess goes far. A few collinear magnetic orders are tried wherever a moment survives, and the relaxation keeps the starting symmetry unless such an order lowers it. All this is at 0 K, for perfectly ordered crystals, without zero-point energy, spin–orbit coupling, a Hubbard U or long-range dispersion forces.", "caveats": ["Spin–orbit coupling, which is left out, may narrow or close this gap. In our tests on 266 insulators with bismuth, pooled over methods from PBE and r²SCAN to hybrids and G₀W₀, it took 0.45 eV off the gap in the median, and up to 1.7."]}, "values": {"volume_Å3_per_atom": 31.85, "density_g_per_cm3": 5.28, "formation_energy_eV_per_atom": -0.538, "band_gap_eV": 0.39, "least_direct_gap_eV": 0.39, "magnetic_order": "none"}, "structure": {"cell": {"a": 4.844, "c": 7.836}, "sites": [["Ca", "1a", 0, 0, 0], ["Mg", "2d", "1/3", "2/3", 0.3727], ["Bi", "2d", "1/3", "2/3", 0.7588]], "relaxed_in": "RPBE", "starting_structure": "a measured one from the Crystallography Open Database", "before_relaxation": {"space_group": "P-3m1", "cell": {"a": 4.724, "c": 7.651}, "sites": [["Ca", "1a", 0, 0, 0], ["Mg", "2d", "1/3", "2/3", 0.3699], ["Bi", "2d", "1/3", "2/3", 0.7587]]}}, "measured": ["Measured at 173 K: a = 4.724 Å and c = 7.651 Å (May et al., Inorganic Chemistry, 2011; COD 4326718). The relaxed volume is 7.7% larger. In the measured cell, the relaxed fractional coordinates put every atom within 0.03 Å of its measured place."], "notes_on_the_results": {"notes": ["Relaxed CaMg₂Bi₂: space group P-3m1, 5 atoms in the primitive cell, 31.85 Å³ per atom, 5.28 g/cm³", "Neighbours: Ca has 6 Bi at 3.38 Å [octahedron]. Mg has 4 Bi (3 at 2.98 and 1 at 3.03 Å) and 3 Mg at 3.44 Å. Bi has 4 Mg (3 at 2.98 and 1 at 3.03 Å) and 3 Ca at 3.38 Å.", "Formation energy: −0.538 eV per atom, from fcc Ca (space group Fm-3m), hcp Mg (space group P6_3/mmc) and rhombohedral Bi (space group R-3m).", "Magnetism: no moments survive from a start with parallel spins.", "Band gap (RPBE): 0.39 eV, direct, at Γ. Spin–orbit coupling, which is left out, may narrow or close this gap. In our tests on 266 insulators with bismuth, pooled over methods from PBE and r²SCAN to hybrids and G₀W₀, it took 0.45 eV off the gap in the median, and up to 1.7."]}, "run_times": {"this_calculation": ["RPBE single point, 4 runs (5 atoms): from 5 s (75 k-points, spin-polarised) to 5 s (100 k-points, light settings) on 4 vCPUs (Intel Xeon), summing to 20 s.", "RPBE relaxation (5 atoms, 144 k-points, 5 steps): 8 s on 4 vCPUs (Intel Xeon).", "RPBE single point with band energies, 3 runs (5 atoms, 196 k-points): from 5 s (bands at 4 k-points) to 11 s (bands at 125 k-points) on 4 vCPUs (Intel Xeon), summing to 21 s.", "Together these used 3.3 vCPU-minutes."]}}